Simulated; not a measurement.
{"formula": "Y2Cu2Au", "space_group": "C2/m", "property": "electric field gradients and quadrupole couplings", "method": {"name": "r²SCAN", "program": "dft", "known_error": "These runs use's own PAW data, which differ from the ground state's."}, "notes": ["The gradients are for atoms at rest. Vzz is the tensor's principal value of largest size. A coupling is the size of eQVzz/h, for the isotope's tabulated quadrupole moment Q (Stone, IAEA, INDC(NDS)-0833, 2021). A site's number counts its element's sites in the structure's order.", "Spin–orbit coupling is left out, which can move the gradients at and beside Au. In our tests it moved some heavy elements' by next to nothing, and Bi's in Bi₂Se₃ by over half."], "caution": "Some of these results are doubtful; see the notes after them.", "structure": {"cell": {"a": 10.338, "b": 4.082, "c": 10.698, "beta": 114.05}, "sites": [["Y", "4i", 0.0132, 0, 0.3396], ["Y", "4i", 0.19, 0, 0.1106], ["Cu", "4i", 0.3687, 0, 0.446], ["Cu", "4i", 0.4751, 0, 0.1061], ["Au", "4i", 0.283, 0, 0.6699]], "relaxed_in": "r²SCAN", "starting_structure": "a calculated one from the Alexandria database"}, "values": {"sites": {"Y1": {"Vzz_1e21_V_per_m2": 3.41, "asymmetry": 0.26}, "Y2": {"Vzz_1e21_V_per_m2": 4.14, "asymmetry": 0.44}, "Cu1": {"Vzz_1e21_V_per_m2": -4.08, "asymmetry": 0.83, "isotope": "63Cu", "quadrupole_coupling_size_MHz": 21.7, "highest_NQR_line_MHz": 12.0}, "Cu2": {"Vzz_1e21_V_per_m2": -4.75, "asymmetry": 0.06, "isotope": "63Cu", "quadrupole_coupling_size_MHz": 25.3, "highest_NQR_line_MHz": 12.6}, "Au": {"Vzz_1e21_V_per_m2": -18.3, "asymmetry": 0.89, "Vzz_axis": "towards a neighbouring Cu", "isotope": "197Au", "quadrupole_coupling_size_MHz": 242, "highest_NQR_line_MHz": 136}}}, "ground_state": {"method": "r²SCAN", "program": "dft", "energy_above_hull_meV_per_atom": 78, "magnetic_order": "none"}, "notes_on_the_results": {"notes": ["By Löwdin's projections in the DFT code, Au's d orbitals hold 9.61 electrons, and dxy + dx²−y² − (dxz + dyz)/2 − dz² is 0.00, with z along the axis of Vzz. These counts move charge from anions to cations, so they compare only between sites with like neighbours, and to about 0.03 electron. A positive imbalance makes Vzz more positive, but uneven p orbitals, which aren't counted, often outweigh it.", "The gradient at Au is less sure than the known error says. Those of linear gold(I) were 11 to 38% too small, and those of square-planar gold(III) up to 1.9 mm/s off, most of all where the measured one is near zero.", "At Y1, Y2, Cu1 and Cu2, a coarser mesh of k-points may change the gradient by up to a quarter, or by 0.04 × 10²¹ V/m² where it is small.", "Where the asymmetry is near 1, Vzz's sign and axis say little."]}, "run_times": {"this_property": ["r²SCAN single point with electric field gradients (10 atoms, 2,100 k-points): 99 s on 16 vCPUs (Intel Xeon).", "r²SCAN single point with electric field gradients on a coarser k-mesh as a check (10 atoms, 960 k-points): 2.1 min on 4 vCPUs (Intel Xeon).", "r²SCAN single point (10 atoms, 480 k-points): 17 s on 16 vCPUs (Intel Xeon).", "Together these used 39 vCPU-minutes."]}}